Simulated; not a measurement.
{"formula": "AgAs2O6", "space_group": "C2/m", "property": "Bader charges", "method": {"name": "r²SCAN, with Bader's analysis of the density", "program": "our DFT code", "known_error": "In our tests on over 100 crystals, our DFT code's and VASP's mean charges of an element differed by 0.01 e in the median, and by about 0.3 e at most, in perchlorates, where our DFT code's match a calculation with all the electrons."}, "notes": ["A Bader charge is not an oxidation state: in a salt it's usually smaller, and in an alloy it also counts how the atoms share the space.", "Our own script averages the atoms' charges, and gives any maximum of the density on a bond between two like atoms of a non-metal or metalloid to those atoms.", "The remaining notes are on the crystal's structure and ground state.", "r²SCAN can choose the wrong magnetic order, or give one to a crystal that really has none."], "caution": "The crystal's structure or ground state is in some doubt; see the notes after the results.", "values": {"mean_charges_e": {"Ag": 1.18, "As": 2.87, "O": -1.15}, "mean_basin_volumes_Å3": {"Ag": 15.0, "As": 5.9, "O": 12.0}}, "structure": {"cell": {"a": 4.834, "b": 8.463, "c": 4.86, "beta": 95.47}, "sites": [["Ag", "2a", 0, 0, 0], ["As", "4h", 0, 0.3299, 0.5], ["O", "4i", 0.3567, 0, 0.2917], ["O", "8j", 0.2088, 0.1877, 0.7113]], "relaxed_in": "r²SCAN", "starting_structure": "a calculated one, made by putting other elements into a structure from the Materials Project or the Crystallography Open Database and relaxing it with the learned potential PET-OMat"}, "ground_state": {"method": "r²SCAN", "program": "our DFT code", "energy_above_hull_meV_per_atom": 7, "magnetic_order": "antiferromagnetic", "kind_of_order_is_decided_in_this_method": false}, "notes_on_the_results": {"notes": ["The remaining notes are on the crystal's structure and ground state.", "The crystal's relaxation began in space group P-31m with 9 atoms in the primitive cell, and didn't keep that symmetry.", "The crystal lies 7 meV per atom above another structure of this formula, one from our own calculations in space group C2/c.", "The magnetic order is undecided, since the states that were compared may fill their orbitals differently.", "Against the structure on which the magnetic orders were first compared, the lowest one's relaxation strains the crystal by up to 5.0% and shifts atoms by up to 0.10 Å.", "Without a U, the gap in r²SCAN of a compound with moments on an open d shell can be several times too narrow."]}, "run_times": {"this_property": ["Our DFT code, r²SCAN single point with Bader charges (18 atoms, 500 k-points, spin-polarised): 34 s on 16 vCPUs (AMD EPYC)."]}}